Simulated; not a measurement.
{"formula": "BaPdAuGaSn", "space_group": "P4/nmm", "property": "orbital make-up of the electronic states", "method": {"name": "r²SCAN, with Löwdin's projections of the states", "program": "our DFT code", "known_error": "In our tests on 61 crystals, our DFT code and VASP agreed within 0.05 eV on a centre and 1 point on a share nine times in ten, but another choice of orbitals often changes a share by 10 to 60% of itself, and typically moves a centre by 0.1 eV, or by 0.3 for an early metal's d and 0.7 for a metal's p."}, "notes": ["Our DFT code projects the states on free atoms' orbitals, made orthogonal by Löwdin's method, and our own script averages over energy, so counts and shares are approximate.", "A shell's centre is the mean energy of the middle 80% of its filled states, over all its element's atoms, and its marks are the means around their 10% and 90% points. Its count includes its share of the bonds, so a formally empty shell has one too.", "Energies are from the Fermi level, and states are counted down to −12 eV, or −17 for Ba 5p, Ga 4s, Ga 4p, Sn 5s and Sn 5p. A shell may have gaps between its marks, so its centre is a mean and needn't be a level. Weight in a distant band can pull a mark far out, and the centre too.", "Densities of states are of both spins, and are converged to about 5%, except beside narrow peaks and in dips. Those at the Fermi level are averaged over about 0.1 eV, so beside a steep edge they take in its tail.", "The rest of the states lies in shells that aren't named, such as most elements' outer s, or in no orbital, as between the atoms. Most metals' empty p shells aren't projected on, so their neighbours' counts and shares take in part of that weight.", "The empty d shell of Ba is projected on for the shares, and not for the counts.", "The d shell of Ba is wide enough to take in part of the neighbours' states, so its weight at the Fermi level can be too high.", "These states are calculated without spin–orbit coupling, which would split Au 5d, Ba 5p and Sn 5p."], "values": {"filled_shells": {"Ba 5p": {"electrons_per_atom": 6.0, "centre_eV": -13.54, "lower_mark_eV": -13.7, "upper_mark_eV": -12.7}, "Pd 4d": {"electrons_per_atom": 9.4, "centre_eV": -3.13, "lower_mark_eV": -4.3, "upper_mark_eV": -2.1}, "Au 5d": {"electrons_per_atom": 9.7, "centre_eV": -4.79, "lower_mark_eV": -5.6, "upper_mark_eV": -3.7}, "Ga 4s": {"electrons_per_atom": 1.4, "centre_eV": -6.5, "lower_mark_eV": -7.7, "upper_mark_eV": -1.8}, "Ga 4p": {"electrons_per_atom": 2.3, "centre_eV": -2.61, "lower_mark_eV": -5.9, "upper_mark_eV": -0.4}, "Sn 5s": {"electrons_per_atom": 1.6, "centre_eV": -7.06, "lower_mark_eV": -9.7, "upper_mark_eV": -2.3}, "Sn 5p": {"electrons_per_atom": 2.9, "centre_eV": -2.91, "lower_mark_eV": -7.2, "upper_mark_eV": -0.5}}, "states_at_the_fermi_level_per_eV_per_atom": 0.33, "mean_states_per_eV_per_atom_in_ranges_from_the_fermi_level": {"−1.5 to 0 eV": 0.46, "−0.3 to 0 eV": 0.41, "0 to 0.3 eV": 0.32, "0 to 1.5 eV": 0.44}, "shares_at_the_fermi_level_percent": {"Sn 5p": 26, "Ga 4p": 25, "Ba 5d": 17, "Pd 4d": 11, "Au 5d": 5, "Sn 5s": 3, "Ga 4s": 3, "the rest": 9}, "states_at_the_fermi_level_per_eV_per_atom_of_its_element": {"Ba 5d": 0.29, "Pd 4d": 0.19, "Au 5d": 0.082, "Ga 4s": 0.047, "Ga 4p": 0.42, "Sn 5s": 0.058, "Sn 5p": 0.43}}, "structure": {"origin_choice": 2, "cell": {"a": 4.664, "c": 10.839}, "sites": [["Ba", "2c", 0.25, 0.25, 0.233], ["Pd", "2a", 0.75, 0.25, 0], ["Au", "2c", 0.25, 0.25, 0.6591], ["Ga", "2c", 0.25, 0.25, 0.9012], ["Sn", "2b", 0.75, 0.25, 0.5]], "relaxed_in": "r²SCAN", "starting_structure": "a calculated one from the Open Quantum Materials Database"}, "ground_state": {"method": "r²SCAN", "program": "our DFT code", "energy_above_hull_meV_per_atom": 57, "magnetic_order": "none"}, "notes_on_the_results": {"notes": ["Within 1.5 eV of the Fermi level the density of states, per eV and atom and averaged over about 0.1 eV, is highest (0.60) at −0.75 eV. Within 1.5 eV of the Fermi level it is lowest (0.31) at +0.15 eV."]}, "run_times": {"this_property": ["Our DFT code, r²SCAN single point with density of states, 2 runs (10 atoms, 256 k-points, 1,176-point k-mesh for the density of states): 22 to 27 s each on 16 vCPUs (AMD EPYC).", "Of these, the runs added for the analysis of the shells (methods run: r²SCAN) used 5.9 vCPU-minutes.", "Of these, the runs added for the analysis of the Fermi level (methods run: r²SCAN) used 7.2 vCPU-minutes.", "A calculation may also rest on runs that weren't added for it."]}}